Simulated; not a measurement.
{"formula": "AgIn(SeO4)2", "space_group": "C2/m", "property": "Seebeck coefficient against doping and temperature", "of": {"carriers": "holes"}, "method": {"name": "Boltzmann equation at a constant relaxation time, on HSE06's bands with spin–orbit coupling, as our own script fitted them to its levels and r²SCAN's", "program": "The DFT code and BoltzTraP2 26.3.1", "known_error": "In our only tests with gaps over 1 eV in r²SCAN, on three oxides and TiCoSb, whose gaps reach 2.2 eV, it fell short of all 14 measured coefficients, typically by a third."}, "notes": ["BoltzTraP2 interpolated the bands from 199 k-points that symmetry leaves distinct, and misses further points near the edges by about 1 meV.", "Each mass is that of one parabolic band with as many holes and the same conductivity or Seebeck coefficient.", "The values without an axis are for grains of all orientations side by side. In so low a symmetry the axes are the conductivity's principal ones, which are found anew at each doping and temperature.", "While one sign of carrier conducts, the coefficient depends on how the relaxation time changes with energy, and not on its length. The second set of values has scattering in proportion to the density of states, which in doped crystals missed measurements by more, nearly always falling short, and sometimes had the wrong sign.", "Doping only moves the Fermi level in the static crystal's bands, which is crude at 10²¹ per cm³. Phonon drag and polarons are left out, and whether the crystal can be so doped or so heated isn't calculated.", "The remaining notes are on the crystal's structure and ground state.", "r²SCAN puts Cu's and Ag's filled d levels too high, so such a compound's gap is typically 0.8 to 1.5 eV too narrow, and can close."], "caution": "Some of these results are doubtful; see the notes after them.", "structure": {"cell": {"a": 8.428, "b": 5.609, "c": 7.409, "beta": 89.22}, "sites": [["Ag", "2a", 0, 0, 0], ["In", "2c", 0, 0, 0.5], ["Se", "4i", 0.3625, 0, 0.2715], ["O", "4i", 0.2494, 0, 0.4555], ["O", "4i", 0.273, 0, 0.0809], ["O", "8j", 0.021, 0.2602, 0.715]], "relaxed_in": "r²SCAN", "starting_structure": "a calculated one, made by putting other elements into a structure from the Materials Project or the Crystallography Open Database and relaxing it with the learned potential PET-OMat"}, "values": {"net_doping_per_cm3": [1e+18, 1e+19, 1e+20, 1e+21], "seebeck_coefficient_microvolt_per_K": {"300 K": [753, 555, 356, 155], "600 K": [788, 589, 390, 188], "900 K": [807, 609, 410, 208]}, "seebeck_coefficient_with_scattering_by_density_of_states_microvolt_per_K": {"300 K": [740, 541, 343, 145], "600 K": [788, 589, 391, 191], "900 K": [818, 619, 420, 222]}, "seebeck_coefficient_by_axis_microvolt_per_K": {"best conducting": {"300 K": [770, 572, 373, 173], "600 K": [800, 602, 403, 200], "900 K": [815, 616, 418, 215]}, "second": {"300 K": [733, 535, 336, 132], "600 K": [766, 568, 369, 165], "900 K": [786, 588, 389, 186]}, "third": {"300 K": [766, 567, 369, 166], "600 K": [810, 611, 413, 213], "900 K": [848, 650, 452, 254]}}, "conductivity_over_relaxation_time_1e18_per_ohm_m_s": {"300 K": [0.005, 0.05, 0.49, 4.5], "600 K": [0.0033, 0.033, 0.32, 2.9], "900 K": [0.0024, 0.024, 0.24, 2.2]}, "conductivity_over_relaxation_time_by_axis_1e18_per_ohm_m_s": {"best conducting": {"300 K": [0.0074, 0.074, 0.73, 7.0], "600 K": [0.0055, 0.054, 0.54, 5.1], "900 K": [0.0042, 0.042, 0.41, 3.9]}, "second": {"300 K": [0.0068, 0.068, 0.67, 5.6], "600 K": [0.0037, 0.037, 0.37, 3.2], "900 K": [0.0025, 0.025, 0.24, 2.2]}, "third": {"300 K": [0.00081, 0.0081, 0.081, 0.76], "600 K": [0.0006, 0.006, 0.059, 0.56], "900 K": [0.00051, 0.0051, 0.05, 0.48]}}, "fermi_level_below_the_valence_band_top_eV": {"300 K": [-0.18, -0.12, -0.06, 0.01], "600 K": [-0.4, -0.29, -0.17, -0.04], "900 K": [-0.64, -0.46, -0.28, -0.09]}, "conductivity_mass_in_electron_masses": {"300 K": [5.6, 5.6, 5.7, 6.3], "600 K": [8.6, 8.6, 8.7, 9.6], "900 K": [12, 12, 12, 13]}, "seebeck_mass_in_electron_masses": {"300 K": [7.5, 7.5, 7.4, 6.4], "600 K": [4.9, 4.9, 4.8, 4.3], "900 K": [3.8, 3.8, 3.8, 3.4]}, "highest_power_factor_over_relaxation_time_1e10_W_per_m_K2_s": {"300 K": 11, "600 K": 10, "900 K": 9.5}, "doping_at_that_power_factor_per_cm3": {"300 K": 7e+20, "600 K": 9e+20, "900 K": 1e+21}, "seebeck_coefficient_at_that_power_factor_microvolt_per_K": {"300 K": 192, "600 K": 198, "900 K": 208}, "gap_of_these_bands_eV": 2.76}, "ground_state": {"method": "r²SCAN", "program": "dft", "energy_above_hull_meV_per_atom": 1, "magnetic_order": "none"}, "notes_on_the_results": {"notes": ["The holes are so heavy that they may hop rather than move in bands, which the calculation assumes.", "The bands are r²SCAN's, corrected by a fit to HSE06's own levels at 41 k-points. Near the edges the fit misses a point that is left out of it by about 1 meV, on average.", "The bands have a gap of 2.76 eV, against a gap of 1.45 eV in r²SCAN with spin–orbit coupling.", "Within 0.3 eV of their top, the valence bands have maxima at the zone-boundary point k = (0.5, 0.5, 0) (one valley) and at the zone-boundary point k = (1, 0, 0) (one valley, 0.27 eV lower). Here k is in the reciprocal axes of the conventional cell. Valleys with a barrier of under 15 meV between them count as one.", "The highest power factor is sought among the dopings of 10¹⁷ to 10²¹ per cm³ that give the coefficient the carriers' own sign, and leave the Fermi level within 0.5 eV of the gap. At 900 K it is still rising at one of those limits."]}, "run_times": {"this_property": ["r²SCAN+SOC single point with band energies, 5 runs (12 atoms, 48 k-points): from 10 s (bands at 11 k-points) to 23 s (bands at 108 k-points) on 16 vCPUs (AMD EPYC), summing to 79 s.", "Gaussian-process model of a hybrid's correction to the bands, 3 runs: 1 to 2 s each on 4 vCPUs (AMD EPYC), summing to 5 s.", "HSE06+SOC single point with band energies, 2 runs (12 atoms, 24 k-points, light settings): 60 s (bands at 12 k-points) and 84 s (bands at 18 k-points) on 16 vCPUs (AMD EPYC).", "BoltzTraP2, band interpolation and Boltzmann transport (12 atoms, 5 bands, 199 irreducible k-points): 6 s on 4 vCPUs (AMD EPYC).", "BoltzTraP2, band interpolation and search for valleys (12 atoms, 5 bands, 199 irreducible k-points): 3 s on 4 vCPUs (AMD EPYC).", "Together these used 60 vCPU-minutes."]}}